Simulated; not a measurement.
{"property": "core-level binding energies and their shifts (XPS)", "surface": "hydroxylated monoclinic HfO₂(-111), with 2.3 terminal OH and 2.3 bridging OH per nm²", "species": "Ru(EtCp)2 (bis(ethylcyclopentadienyl)ruthenium), adsorbed whole. Its C is near enough to the surface's Hf for a long or partial bond.", "structure_from": "r²SCAN+rVV10 in our DFT code relaxed it, after a search with a learned potential. It's the lowest structure found in which the adsorbate stays whole, and its reactions, which may lead lower, weren't searched for. In that functional it lies at -1.14 eV from the clean slab and the free adsorbate.", "series": ["Core levels after adsorption of compounds of Ru on hydroxylated monoclinic HfO₂(-111), with 2.3 terminal OH and 2.3 bridging OH per nm², changing the ligands", "Core levels after adsorption of Ru(EtCp)2 on hydroxylated crystalline oxides, changing the oxide", "Core levels after adsorption of Ru(EtCp)2 on hydroxylated HfO₂, changing its form and face", "Core levels after adsorption of Ru(EtCp)2 on the metals, nitrides and oxides that meet in selective deposition, changing the surface", "Core levels after adsorption of Ru(EtCp)2 on monoclinic HfO₂(-111), changing how the surface is ended"], "slab": "The slab was cut from the bulk crystal, with 3 trilayers, of which the lowest is held. Water was split on it, at places that were sought with the learned potential PET-MAD and ranked in r²SCAN+rVV10. Its back has the same ending, which is held too. Here its cell has 30 H, 78 O, 36 Hf, Ru and 14 C in all, on 1.31 nm², which makes 0.76 of the added species per nm². A terminal OH can lean over to bridge two Hf at almost no change of energy, so an adsorbate can move it. On the like face of ZrO₂ every OH is bridging.", "definition": "A binding energy is the energy that takes one electron out of that atom's core shell, with the other electrons relaxed and the nuclei held, as in the main line of an X-ray photoelectron spectrum (XPS). It counts from the clean face's vacuum level, with the substrate's own lines held where they are on the clean face, as spectra are aligned in practice. A measured spectrum counts from the sample's Fermi level, and so lies several eV lower, so it's the distances between the lines here, the substrate's included, that compare with one. A shift is this line less the other, so that a positive one is a higher binding energy. Its initial-state part is the change in the depth of the shell's Kohn–Sham level without a hole, and its final-state part is the rest, which is negative where the hole is better screened. Satellites, multiplets and vibrations are left out.", "method": "Plane-wave PAW DFT in VASP 6.6.1, in r²SCAN, HSE06 and PBEsol, all on that one structure, with a cutoff of 450 eV, real-space projectors, Gaussian smearing of 0.05 eV, the Γ point, and the Coulomb kernel cut off across the vacuum. The PAW files are H, O, Hf_sv_GW, Ru and C. Each energy is the difference of two self-consistent total energies, with and without the hole (ΔSCF). The hole is spherical and has no spin, and the rest of the core is frozen. The runs have no spin. The electron leaves the slab. Our own classical correction turns the thin slab, with a hole in every cell, into a thick solid with one hole. It treats the hole as a charge in a layered dielectric (after Komsa and Pasquarello, Phys. Rev. Lett. 110, 095505, 2013), whose permittivity is the slab's own answer to a field in r²SCAN. With a hole the bands' fillings are held, with few or no empty bands, so VASP's warnings of too few bands and of their order are expected. The energy is minimised until a step gains under 3 meV, or for at most 16 steps (twice, if those still gain over 30), in PBEsol from the ground state's orbitals, and then in each other functional from the last one's. That aims at the state which grows out of the ground state, though where the hole pulls an empty level down, electrons can drift into it. Charges are Bader's, from critic2, and count the hole's own. They're only a rough guide to a shift, since a hole makes its atom's basin swell, and the border between two atoms of one element moves easily. So a species' gain of Bader electrons overstates what the hole draws from the slab, most of all where its atom is bonded to the surface. A bond here is a distance within about 0.4 Å of the sum of two covalent radii.", "scale": "The calculation gives only differences, so each functional is made to match one measured line of each element, which no shift depends on: Ru 3d5/2 at 280 eV from the Fermi level in ruthenium (as given by the X-Ray Data Booklet), with HSE06 made to match r²SCAN on RuCp2 gas instead; C 1s at 290.84 eV in CH4 gas (as given by Wang and Chong, 2025); Hf 4f7/2 at 14.2 eV from the Fermi level in hafnium (as given by the X-Ray Data Booklet), with HSE06 made to match r²SCAN on HfCl4 gas instead; O 1s at 539.9 eV in H2O gas (as given by Ozaki et al., 2016). ", "known_errors": "Our lab check was on OH, water and small molecules on oxides, half of them on TiO₂. r²SCAN missed 14 measured shifts between two lines of one element in one sample by 0.30 eV on average, or 11% of their mean size (HSE06 by 0.31 eV and PBEsol by 0.29 eV), and by 1.1 at most, and had the right sign in 14 of the 14 of 0.2 eV or more. It missed 4 distances between lines of unlike elements by 0.34 eV on average, or 0.16% (HSE06 by 0.26 eV and PBEsol by 0.53 eV), and by 0.5 at most. That met our own marks. It had no case like this one, with such a species on this sort of substrate, so these values' errors may be larger. A transition metal's own line in a compound is less sure: r²SCAN missed 6 measured shifts of Ti, Cr, Fe and Co between gases by 0.45 eV on average, or 18% (HSE06 by 0.30 eV). The scale of Ru and Hf is set in a metallic crystal, and carries over to other materials less well. On such scales r²SCAN's binding energies of gases were off from measurements by -0.1 to +0.1 eV for Sn, -1.2 to -0.3 eV for Ti, -1.1 to -0.3 eV for Cr, +0.3 to +0.4 eV for Fe and +0.2 to +0.9 eV for Co (at most 0.3%), and no other element was tested. A distance between such a line and another element's has that error too, and shifts between like compounds should be surer. On the molecules by which we chose the PAW files, r²SCAN's shifts differed on average from those of all-electron PySCF, whose whole core relaxes, by 0.34 eV for Ru (5%; 3 molecules; 0.07 eV in the final-state part alone), 0.05 eV for C (1%; 10 molecules; 0.03 eV in the final-state part alone), 0.04 eV for Hf (2%; 3 molecules; 0.25 eV in the final-state part alone) and 0.03 eV for O (2%; 8 molecules; 0.05 eV in the final-state part alone). In tests on a few insulators and semiconductors, a line moved by 0.03 eV on average and 0.16 at most with the holes twice as far apart, at the same coverage (21 holes, in PBEsol); by 0.03 eV on average and 0.10 at most with a thicker slab (9 holes, in PBEsol); by 0.01 eV on average and 0.08 at most with a finer k-mesh (15 holes, in PBEsol); by 0.03 eV on average and 0.13 at most with a cutoff of 600 eV and exact projectors (9 holes, in r²SCAN). Between our thin slabs of one compound, the distance of the substrate's own lines from each other varies by up to about 0.4 eV (0.7 in SrTiO₃). No shift of a surface species from a free molecule was checked against measurements, and such a one also has the error of the face's vacuum level. The lines are for this coverage, and include the field of the species in the other cells. In three PBEsol tests outside metals, a quarter of the coverage moved a line by 0.14 to 0.37 eV, or 14 to 27% of the species' change to the vacuum level. A line also depends on its structure: bonds 0.02 Å shorter moved one molecule's Hf 4f by 0.22 eV.", "substrate": {"about": "Its own lines are of a hole on one atom near the clean slab's middle, which is only 5 Å under its outermost atoms, moved by their initial-state shifts to the mean of that element's atoms there.", "binding_energy_eV": {"Hf 4f7/2": {"r²SCAN": 21.33, "HSE06": 21.31, "PBEsol": 20.97}, "O 1s": {"r²SCAN": 535.2, "HSE06": 535.2, "PBEsol": 535.35}}, "standard_deviation_of_those_atoms'_levels_in_r²SCAN_eV": {"Hf": 0.05, "O": 0.21}, "electronic_permittivity_in_the_slab's_middle_in_r²SCAN": 4.5, "change_of_the_vacuum_level_from_the_clean_face's_in_r²SCAN_eV": -0.42}, "lines": [{"line": "Ru 3d5/2", "atom": "Ru1", "which_is": "Ru in Ru(EtCp)2 (which has no bond to the surface), bonded to 10 C", "atoms_like_it_with_itself": 1, "bond_lengths_ang": {"C": "2.16 to 2.19"}, "height_over_the_clean_face's_outermost_heavy_atom_ang": 3.2, "binding_energy_eV": {"r²SCAN": 285.2, "HSE06": 285.2, "PBEsol": 285.08}, "shifts": [{"from": "free Ru(EtCp)2's Ru bonded to 10 C", "eV": {"r²SCAN": -0.28, "HSE06": -0.28, "PBEsol": -0.34}, "initial-state_part_in_r²SCAN_eV": 0.57, "final-state_part_in_r²SCAN_eV": -0.85}], "in_r²SCAN": {"bader_charge_without_and_with_the_hole_e": [0.59, 0.37], "species'_gain_of_bader_electrons_with_the_hole": 0.09, "correction_for_the_hole's_images_already_included_eV": 3.06}}, {"line": "C 1s", "atom": "C2", "which_is": "C in Ru(EtCp)2 (which has no bond to the surface), bonded to H, 2 C and Ru", "atoms_like_it_with_itself": 8, "bond_lengths_ang": {"H": [1.08], "C": [1.43, 1.43], "Ru": [2.17]}, "height_over_the_clean_face's_outermost_heavy_atom_ang": 3.8, "binding_energy_eV": {"r²SCAN": 289.54, "HSE06": 289.62, "PBEsol": 289.62}, "shifts": [{"from": "free Ru(EtCp)2's C bonded to H, 2 C and Ru (the one at 289.77 eV in r²SCAN, 1.43, 1.43 and 2.18 Å from its heavy neighbours)", "eV": {"r²SCAN": -0.23, "HSE06": -0.23, "PBEsol": -0.28}, "initial-state_part_in_r²SCAN_eV": 0.56, "final-state_part_in_r²SCAN_eV": -0.79}], "in_r²SCAN": {"bader_charge_without_and_with_the_hole_e": [-0.05, -1.23], "species'_gain_of_bader_electrons_with_the_hole": 0.08, "range_of_the_like_atoms'_initial-state_shifts_from_this_one_eV": [-0.11, 0.1], "correction_for_the_hole's_images_already_included_eV": 3.08}}, {"line": "C 1s", "atom": "C3", "which_is": "C in Ru(EtCp)2 (which has no bond to the surface), bonded to 3 C and Ru", "atoms_like_it_with_itself": 2, "bond_lengths_ang": {"C": [1.43, 1.43, 1.5], "Ru": [2.18]}, "height_over_the_clean_face's_outermost_heavy_atom_ang": 4.0, "binding_energy_eV": {"r²SCAN": 289.74, "HSE06": 289.84, "PBEsol": 289.85}, "shifts": [{"from": "free Ru(EtCp)2's C bonded to 3 C and Ru", "eV": {"r²SCAN": -0.22, "HSE06": -0.22, "PBEsol": -0.27}, "initial-state_part_in_r²SCAN_eV": 0.56, "final-state_part_in_r²SCAN_eV": -0.78}], "in_r²SCAN": {"bader_charge_without_and_with_the_hole_e": [-0.07, -1.17], "species'_gain_of_bader_electrons_with_the_hole": 0.08, "correction_for_the_hole's_images_already_included_eV": 3.09}}, {"line": "C 1s", "atom": "C4", "which_is": "C in Ru(EtCp)2 (which has no bond to the surface), bonded to 3 H and C", "atoms_like_it_with_itself": 2, "bond_lengths_ang": {"H": [1.09, 1.09, 1.09], "C": [1.53]}, "height_over_the_clean_face's_outermost_heavy_atom_ang": 2.0, "binding_energy_eV": {"r²SCAN": 289.82, "HSE06": 289.85, "PBEsol": 289.77}, "shifts": [{"from": "free Ru(EtCp)2's C bonded to 3 H and C", "eV": {"r²SCAN": -0.45, "HSE06": -0.44, "PBEsol": -0.52}, "initial-state_part_in_r²SCAN_eV": 0.54, "final-state_part_in_r²SCAN_eV": -0.99}], "in_r²SCAN": {"bader_charge_without_and_with_the_hole_e": [-0.01, -1.1], "species'_gain_of_bader_electrons_with_the_hole": 0.06, "range_of_the_like_atoms'_initial-state_shifts_from_this_one_eV": [0.0, 0.29], "correction_for_the_hole's_images_already_included_eV": 2.95}}, {"line": "C 1s", "atom": "C5", "which_is": "C in Ru(EtCp)2 (which has no bond to the surface), bonded to 2 H and 2 C", "atoms_like_it_with_itself": 2, "bond_lengths_ang": {"H": [1.09, 1.1], "C": [1.5, 1.53]}, "height_over_the_clean_face's_outermost_heavy_atom_ang": 3.4, "binding_energy_eV": {"r²SCAN": 290.19, "HSE06": 290.22, "PBEsol": 290.17}, "shifts": [{"from": "free Ru(EtCp)2's C bonded to 2 H and 2 C", "eV": {"r²SCAN": -0.24, "HSE06": -0.24, "PBEsol": -0.3}, "initial-state_part_in_r²SCAN_eV": 0.53, "final-state_part_in_r²SCAN_eV": -0.77}], "in_r²SCAN": {"bader_charge_without_and_with_the_hole_e": [0.11, -1.07], "species'_gain_of_bader_electrons_with_the_hole": 0.07, "range_of_the_like_atoms'_initial-state_shifts_from_this_one_eV": [0.0, 0.07], "correction_for_the_hole's_images_already_included_eV": 3.06}}], "agreement_of_the_functionals": {"shifts_whose_sign_they_agree_on": 5, "shifts_whose_sign_they_disagree_on": 0, "their_mean_span": "0.06 eV, or 22% of the shifts' mean size"}, "structure": {"about": "In Å, with z along the outward normal. The atoms with lines are numbered, and the rest of the species and the slab's nearest atoms follow.", "cell_ang": [[11.87, 0.0, 0.0], [-4.945, 11.033, 0.0], [0.0, 0.0, 27.0]], "atoms": ["Ru1 0.00 0.00 0.00", "C2 1.65 -1.29 0.59", "C3 2.02 0.08 0.80", "C4 3.63 0.27 -1.16", "C5 3.19 0.81 0.19", "C -1.99 0.66 -0.63", "C -1.02 1.68 -0.94", "C -1.05 3.11 -0.47", "C -1.28 4.09 -1.62", "C -0.07 1.12 -1.84", "C -0.46 -0.24 -2.11", "C -1.64 -0.52 -1.34", "H -2.84 0.79 0.02", "H -1.84 3.23 0.28", "H -0.11 3.36 0.02", "H -2.17 3.84 -2.20", "H -0.39 4.07 -2.28", "H -1.37 5.12 -1.28", "H 0.75 1.64 -2.30", "H 0.15 -0.97 -2.63", "H -2.19 -1.45 -1.34", "C 1.11 0.62 1.75", "C 0.18 -0.39 2.14", "C 0.52 -1.58 1.42", "H 2.12 -1.98 -0.09", "H 2.93 1.86 0.10", "H 4.03 0.76 0.89", "H 2.80 0.28 -1.87", "H 4.01 -0.75 -1.08", "H 4.44 0.89 -1.57", "H 1.13 1.64 2.13", "H -0.62 -0.29 2.85", "H 0.00 -2.53 1.48", "O 2.00 -2.01 -3.18", "O 1.39 3.12 -3.81", "H 2.82 -2.02 -2.67", "H -2.86 1.60 -2.60", "H 1.90 3.88 -3.42", "Hf -0.34 3.87 -4.85", "O 0.26 -1.89 -5.12", "Hf -0.85 -0.08 -5.02", "O -3.63 1.72 -3.17", "O -1.42 5.76 -4.33", "O 1.18 0.49 -4.88", "H 1.21 -3.51 -3.40", "O -2.09 -1.66 -4.33", "O 4.20 2.06 -4.32", "O -1.27 1.97 -4.53", "Hf 2.26 -1.36 -5.11", "O 2.64 5.40 -3.16", "H 7.47 0.19 -3.40", "O 0.92 5.47 -5.14", "Hf 5.28 0.18 -4.85", "Hf -3.35 2.32 -5.09", "O -4.43 4.16 -4.88", "O 0.68 -4.26 -3.79", "Hf 2.41 2.08 -5.39"]}, "run_times": ["the ground state of a slab in VASP, in PBEsol and then r²SCAN and then HSE06, with its answer to a field (159 atoms): 3,842 s on 16 vCPUs (Intel Xeon).", "a core hole of a slab in VASP, in PBEsol and then r²SCAN and then HSE06, 5 runs (159 atoms): 2,184 to 3,041 s each on 16 vCPUs (AMD EPYC, Intel Xeon)."]}